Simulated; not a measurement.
{"material": "amorphous Si₄₁Y₃₃Al₂₆ oxide", "family": "silicate glasses and oxynitrides", "design": {"base": "Si", "second": "Al", "second_percent": 26, "third": "Y", "third_percent": 33, "fourth": null, "fourth_percent": 0, "nitrogen": 0}, "nominal_atomic_percent": {"Al": 9.61, "O": 63.03, "Si": 15.16, "Y": 12.2}, "method": "One cell of this glass, which learned potentials quenched from the melt and DFT then relaxed. One cell's values scatter about the glass's. Springs kept the hot anions from pairing. So fast a quench leaves more disorder than a real glass has, and the composition may really crystallise or unmix. VASP then calculated the cells in r²SCAN+rVV10 at one k-point, without spin. A cell counts as relaxed if no force is over 0.15 eV/Å. A learned potential proposes how the ions follow a strain or a field, and directions in which it slides are pinned. That can leave one cell's modulus a fifth too high. The moduli are Voigt's averages, an upper bound. Neighbours are counted within 1.32 times the cation's usual distance to its three nearest anions, and their means are over the cations. The mean bond length averages each kind of bond's median. The formation energy is from the elements' crystals and molecules, whose runs had their own cutoff and k-meshes, with no correction. The electrons' responses are plain r²SCAN's. The spectrum is of independent electrons on a finer mesh, with the empty bands raised by HSE06's shift. Tauc's line is fitted where α is 30,000 to 200,000 per cm, and no gap is given where it ends well below the cells' lowest transitions. The index is at 633 nm, from ε∞ in a finite field, with that spectrum's dispersion.", "check_against_measurements": {"summary": "Against measurements on dense films and bulk glasses of oxides and oxynitrides, this method's mean error, and its root-mean-square error in a change, were: density 1% low and 5% (45 cases); Young's modulus 18% low and 21% (29 cases); index 1% high and 3% (34 cases); dielectric constant κ 3% low and 37% (76 cases); Tauc gap 13% low and 23% (31 cases, and 1 with no value). Over amorphous materials of all sorts, they were 1% high and 2% for 50 bond lengths, and 1% high and 13% for 53 coordination numbers. No formation energy or thermal conductivity was compared.", "properties": {"density": {"bar": "met", "least_change_taken_as_resolved": "12%"}, "Young's modulus": {"bar": "missed, with an error in a change of 21% (23% among films), against a bar of 11% and 64% for predicting no change", "least_change_taken_as_resolved": "26%"}, "refractive index": {"bar": "missed, with an error in a change of 4.1% among films, against a bar of 3.5% and 19% for predicting no change", "least_change_taken_as_resolved": "7%"}, "dielectric constant κ": {"bar": "missed, with an error in a change of 37% (45% among films), against a bar of 15% and 90% for predicting no change", "least_change_taken_as_resolved": "57%"}, "Tauc gap": {"bar": "missed, with an error in a change of 23%, against a bar of 9% and 39% for predicting no change", "least_change_taken_as_resolved": "26%"}, "mean bond length": {"bar": "missed, with an error in a change of 2.7% among films, against a bar of 2% and 22% for predicting no change", "least_change_taken_as_resolved": "4%"}, "mean coordination number": {"bar": "missed, with an error in a change of 13% (15% among films), against a bar of 10% and 69% for predicting no change", "least_change_taken_as_resolved": "17%"}}}, "atoms_in_the_cell": {"Al": 9, "O": 63, "Si": 15, "Y": 13}, "density_g_per_cm3": 3.691, "youngs_modulus_gpa": 98.228, "mean_coordination": 5.108, "mean_bond_length_angstrom": 2.002, "formation_energy_ev_per_atom": -3.361, "bulk_modulus_gpa": 75.346, "shear_modulus_gpa": 38.289, "failures": [], "structure_from_the_learned_potential": {"cubic_cell_side_angstrom": 10.879, "positions_angstrom": {"Al": [[5.933, 5.964, 1.412], [9.638, 3.414, 4.856], [1.208, 9.568, 1.823], [7.705, 3.638, 2.469], [8.898, 5.935, 4.274], [0.984, 8.012, 6.659], [0.63, 7.092, 3.656], [5.519, 6.364, 4.373], [7.729, 1.634, 4.776]], "O": [[5.709, 5.54, 10.565], [10.569, 1.982, 9.44], [2.734, 2.337, 10.574], [8.302, 9.257, 7.968], [10.672, 1.533, 6.962], [4.714, 7.754, 5.265], [2.301, 10.876, 2.067], [1.168, 6.912, 5.302], [0.602, 6.835, 7.882], [4.519, 8.796, 0.585], [0.72, 0.232, 4.618], [5.729, 2.859, 10.459], [6.169, 4.487, 2.37], [4.004, 5.3, 3.758], [2.515, 8.841, 7.055], [6.969, 2.241, 3.244], [9.208, 9.625, 4.089], [9.622, 5.263, 5.726], [9.395, 1.821, 4.001], [3.204, 7.189, 9.754], [5.825, 1.503, 5.275], [8.27, 2.926, 0.995], [7.757, 0.279, 6.091], [6.488, 9.435, 4.163], [9.367, 8.465, 0.723], [3.806, 6.406, 1.354], [2.856, 1.734, 3.876], [8.213, 7.23, 9.573], [3.801, 3.258, 6.043], [1.401, 4.655, 10.404], [5.377, 9.927, 6.369], [1.869, 8.252, 0.816], [5.31, 4.121, 8.204], [7.854, 10.344, 1.657], [3.879, 10.096, 4.056], [10.088, 4.098, 8.021], [2.718, 0.635, 7.631], [9.8, 7.04, 3.338], [10.617, 9.136, 6.091], [8.907, 4.399, 3.453], [5.973, 8.738, 9.311], [5.334, 0.253, 10.526], [0.899, 9.815, 8.81], [10.63, 10.549, 1.506], [3.655, 9.738, 9.145], [1.578, 3.235, 7.667], [7.471, 6.86, 4.695], [0.521, 2.958, 1.194], [9.994, 5.976, 0.038], [0.811, 8.866, 3.443], [5.899, 1.091, 7.97], [3.479, 5.714, 7.083], [4.777, 1.152, 2.364], [0.55, 3.372, 4.881], [8.154, 3.058, 5.838], [5.73, 5.039, 5.731], [8.925, 10.82, 10.263], [2.899, 3.985, 1.759], [6.74, 7.232, 7.421], [5.81, 7.123, 2.773], [7.658, 6.601, 1.201], [7.702, 4.281, 9.288], [1.59, 6.092, 2.669]], "Si": [[4.929, 9.67, 10.157], [9.206, 10.144, 0.777], [3.369, 7.668, 0.409], [5.044, 9.303, 4.843], [7.338, 8.151, 8.614], [8.802, 7.016, 0.169], [1.928, 3.447, 0.487], [0.085, 2.709, 8.056], [6.138, 4.237, 9.736], [3.499, 0.469, 3.041], [4.518, 4.512, 6.751], [2.355, 10.057, 8.182], [3.024, 5.441, 2.477], [6.154, 0.547, 6.534], [10.742, 9.769, 4.553]], "Y": [[7.734, 8.324, 2.724], [1.914, 1.808, 5.925], [6.617, 1.32, 1.086], [4.358, 7.612, 7.64], [4.862, 3.012, 3.862], [9.748, 3.72, 10.543], [4.235, 1.818, 9.16], [0.915, 5.059, 6.526], [7.927, 4.735, 7.148], [7.982, 8.919, 5.808], [9.9, 10.86, 8.368], [1.007, 6.669, 9.951], [0.404, 1.688, 2.943]]}}, "structure_relaxed_by_dft": {"cubic_cell_side_angstrom": 10.835, "positions_angstrom": {"Al": [[5.899, 5.95, 1.418], [9.612, 3.418, 4.851], [1.189, 9.541, 1.781], [7.674, 3.619, 2.46], [8.859, 5.916, 4.251], [0.971, 7.976, 6.612], [0.624, 7.062, 3.616], [5.497, 6.344, 4.368], [7.706, 1.628, 4.768]], "O": [[5.692, 5.56, 10.523], [10.527, 1.966, 9.407], [2.708, 2.265, 10.553], [8.286, 9.184, 7.923], [10.644, 1.535, 6.926], [4.692, 7.723, 5.265], [2.289, 0.0, 2.042], [1.175, 6.884, 5.256], [0.587, 6.807, 7.836], [4.506, 8.753, 0.584], [0.731, 0.23, 4.605], [5.676, 2.879, 10.426], [6.139, 4.474, 2.374], [3.979, 5.278, 3.761], [2.493, 8.813, 6.989], [6.946, 2.225, 3.236], [9.159, 9.625, 4.041], [9.603, 5.245, 5.694], [9.368, 1.82, 4.001], [3.199, 7.121, 9.711], [5.805, 1.489, 5.266], [8.222, 2.907, 0.981], [7.744, 0.281, 6.097], [6.461, 9.417, 4.169], [9.349, 8.435, 0.721], [3.793, 6.367, 1.36], [2.843, 1.737, 3.854], [8.206, 7.179, 9.545], [3.788, 3.229, 6.034], [1.439, 4.623, 10.348], [5.34, 9.894, 6.378], [1.856, 8.216, 0.794], [5.269, 4.129, 8.182], [7.792, 10.298, 1.626], [3.84, 10.052, 4.055], [10.074, 4.094, 7.991], [2.73, 0.627, 7.615], [9.748, 7.031, 3.32], [10.548, 9.081, 6.039], [8.88, 4.384, 3.432], [5.985, 8.719, 9.297], [5.255, 0.28, 10.468], [0.885, 9.774, 8.769], [10.573, 10.536, 1.491], [3.644, 9.613, 9.079], [1.61, 3.21, 7.656], [7.431, 6.825, 4.692], [0.509, 2.958, 1.189], [9.972, 5.928, 0.072], [0.798, 8.834, 3.397], [5.9, 1.109, 7.972], [3.434, 5.695, 7.045], [4.769, 1.134, 2.362], [0.572, 3.366, 4.861], [8.11, 3.068, 5.813], [5.706, 5.017, 5.71], [8.87, 10.778, 10.197], [2.904, 3.936, 1.762], [6.7, 7.157, 7.417], [5.769, 7.115, 2.771], [7.63, 6.573, 1.218], [7.672, 4.27, 9.247], [1.559, 6.031, 2.636]], "Si": [[4.904, 9.638, 10.111], [9.159, 10.113, 0.761], [3.358, 7.622, 0.404], [5.013, 9.275, 4.847], [7.319, 8.091, 8.59], [8.783, 6.977, 0.192], [1.93, 3.412, 0.486], [0.105, 2.7, 8.034], [6.108, 4.245, 9.7], [3.479, 0.463, 3.025], [4.491, 4.502, 6.726], [2.346, 10.002, 8.142], [3.006, 5.399, 2.471], [6.137, 0.549, 6.537], [10.695, 9.737, 4.508]], "Y": [[7.682, 8.312, 2.712], [1.922, 1.785, 5.906], [6.564, 1.319, 1.063], [4.343, 7.592, 7.618], [4.847, 3.002, 3.856], [9.705, 3.694, 10.503], [4.187, 1.876, 9.087], [0.967, 5.034, 6.494], [7.893, 4.754, 7.116], [7.99, 8.881, 5.775], [9.838, 10.821, 8.304], [1.002, 6.622, 9.898], [0.421, 1.709, 2.941]]}}, "run_times": ["melt and quench on the learned potential PET-MAD-S 1.6 (with VASP's single points, to correct its pressure), 6 runs (100 to 103 atoms): 7,217 to 8,340 s each on 4 vCPUs (AMD EPYC).", "r²SCAN+rVV10 relaxation in VASP, 6 runs (100 to 103 atoms): 259 to 650 s each on 16 vCPUs (AMD EPYC, Intel Xeon).", "r²SCAN response to a field in VASP, 4 runs (100 to 103 atoms): 916 to 1,580 s each on 16 vCPUs (AMD EPYC, Intel Xeon).", "r²SCAN+rVV10 force constants in VASP, 4 runs (100 to 103 atoms): 568 to 1,037 s each on 16 vCPUs (AMD EPYC).", "r²SCAN+rVV10 elastic constants in VASP, 6 runs (100 to 103 atoms): 565 to 1,506 s each on 16 vCPUs (AMD EPYC, Intel Xeon).", "HSE06 levels in VASP, 4 runs (100 to 103 atoms): 192 to 232 s each on 16 vCPUs (AMD EPYC, Intel Xeon).", "r²SCAN optical spectrum in VASP, 4 runs (100 to 103 atoms): 466 to 708 s each on 16 vCPUs (AMD EPYC, Intel Xeon)."]}